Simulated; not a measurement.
{"formula": "PbBrF", "space_group": "P4/nmm", "property": "relaxed structure and ground state", "method": {"name": "rev-vdW-DF2", "program": "VASP 6.6.1", "in_general": "The crystal is relaxed with density functional theory in VASP, a plane-wave PAW code, using rev-vdW-DF2, a nonlocal van der Waals functional, with spin. DFT starts from a learned potential's guess (PET-MAD or PET-OMat) where that lies near the starting structure, and from the starting structure too where the guess goes far. A few collinear magnetic orders are tried wherever a moment survives, and the relaxation keeps the starting symmetry unless such an order lowers it. All this is at 0 K, for perfectly ordered crystals, without zero-point energy, spin–orbit coupling or a Hubbard U. VASP gives the energies, forces and stresses, and our own optimiser moves the atoms and the cell, with the stress corrected for the finite cutoff.", "caveats": ["Spin–orbit coupling, which is left out, may narrow this gap. In our tests on 186 insulators with lead, pooled over methods from PBE and r²SCAN to hybrids and G₀W₀, it took 0.3 eV off the gap in the median, and up to 1.4."]}, "values": {"volume_Å3_per_atom": 22.32, "density_g_per_cm3": 7.59, "formation_energy_eV_per_atom": -1.735, "band_gap_eV": 2.53, "least_direct_gap_eV": 2.53, "magnetic_order": "none"}, "structure": {"origin_choice": 2, "cell": {"a": 4.194, "c": 7.614}, "sites": [["Pb", "2c", 0.25, 0.25, 0.1935], ["Br", "2c", 0.25, 0.25, 0.6475], ["F", "2a", 0.75, 0.25, 0]], "relaxed_in": "rev-vdW-DF2", "starting_structure": "a measured one from the Crystallography Open Database", "before_relaxation": {"space_group": "P4/nmm", "origin_choice": 2, "cell": {"a": 4.18, "c": 7.59}, "sites": [["Pb", "2c", 0.25, 0.25, 0.195], ["Br", "2c", 0.25, 0.25, 0.65], ["F", "2a", 0.75, 0.25, 0]]}}, "measured": ["Measured at an unlisted temperature: a = 4.180 Å and c = 7.590 Å (Bannister, Mineralogical Magazine and Journal of the Mineralogical Society, 1935; COD 9011785). Cells that old were often given in kX units, and so may be 0.2% too short. The relaxed volume is 1.0% larger. In the measured cell, the relaxed fractional coordinates put every atom within 0.02 Å of its measured place."], "notes_on_the_results": {"notes": ["Relaxed PbBrF: space group P4/nmm, 6 atoms in the primitive cell, 22.32 Å³ per atom, 7.59 g/cm³", "Neighbours: Pb has 4 F at 2.56 Å and 5 Br (4 at 3.20 and 1 at 3.46 Å). Br has 5 Pb (4 at 3.20 and 1 at 3.46 Å). F has 4 Pb at 2.56 Å.", "Formation energy: −1.735 eV per atom, from fcc Pb (space group Fm-3m), solid Br₂ (space group Cmce) and F₂ molecules.", "Magnetism: no moments survive from a start with parallel spins.", "Band gap (rev-vdW-DF2): 2.53 eV, direct, at Z. Spin–orbit coupling, which is left out, may narrow this gap. In our tests on 186 insulators with lead, pooled over methods from PBE and r²SCAN to hybrids and G₀W₀, it took 0.3 eV off the gap in the median, and up to 1.4."]}, "run_times": {"this_calculation": ["VASP, rev-vdW-DF2 single point (6 atoms, 36 k-points, spin-polarised, light settings): 28 s on 16 vCPUs (AMD EPYC).", "The learned potential PET-OMat, finite-difference Hessian to precondition DFT's relaxation, 2 runs (6 atoms): 9 to 11 s each on 4 vCPUs (AMD EPYC).", "VASP, rev-vdW-DF2 relaxation, 2 runs (6 atoms): 58 s (36 k-points, 4 steps) and 1.7 min (150 k-points, 3 steps) on 16 vCPUs.", "VASP, rev-vdW-DF2 single point with band energies (6 atoms, 64 k-points, bands at 78 k-points): 62 s on 16 vCPUs (Intel Xeon).", "Together these used 67 vCPU-minutes."]}}